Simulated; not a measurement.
{"material": "amorphous SiO₂/largely crystalline HfO₂ with an oxide layer of 75% V and 25% La", "family": "dipole layers between amorphous silica and largely crystalline hafnia", "design": {"dopant": "La", "codopant": "V", "share": 75}, "added_cations_1e14_per_cm2": {"La": 1.81, "V": 5.44}, "method": "Learned potentials made this structure. NEP89 quenched the two films, and PET-MAD relaxed them, and then, with every mass set to 25 u, melted the middle of the stack at 5000 K, held it at 3200 K for 4.5 ps, cooled it to 1400 K in 9 ps and then to 100 K, and relaxed it. r²SCAN at 500 eV (PAW, Γ point, dipole correction) then relaxed it for up to 12 steps, towards 0.12 eV/Å. Atoms tagged 0 stayed where the potentials put them, and those tagged 2 moved as one body. The undoped stacks' and crystalline oxides' values were calculated beforehand in the DFT code, with the same PAW files. A threshold shift is the vacuum step of a blank, which is the same stack with a layer of HfO₂, less this stack's.", "check_against_measurements": "This method missed its check: for six elements, differences between mean shifts were 0.32 V off, where 0.25 was allowed and predicting no change gives 0.44. That supports a large change's direction, and not its size. The other quantities are unchecked. No measured shift was compared for V.", "limits": "There is no silicon channel, gate metal or fixed charge, and the layer was put at the interface by hand. The potentials have no explicit long-range electrostatics. PET-MAD's energies favour large dipoles more than r²SCAN's do, so it probably exaggerates differences between layers. The slab's free faces can set its gap. The melt's height is fixed by an assumed volume for each oxide, which the added thickness mostly repeats.", "note": "This is one small glass. Its step scatters from glass to glass by 0.6 to 1.2 V, depending on the layer, so only the mean of many is a prediction. A state's shares are as the DFT code divides it among the atoms, and another division would give other shares.", "zero_of_the_shifts": "The blank only adds HfO₂ to HfO₂, which should shift nothing, yet its vacuum step lies 0.26 ± 0.05 V from that of the stack with no layer, for an unknown cause. So the zero of these shifts is unsure by about that much, and those from the blank were mostly more negative than the measured ones.", "threshold_shift_of_all_cells_V": {"mean": -0.343, "standard_error": 0.073, "cells": 127, "mean_from_the_stack_with_no_layer": -0.077}, "r2SCAN": {"vacuum_step_hafnia_less_silica_eV": -1.258, "slab_gap_eV": 2.92, "highest_filled_state_shares": {"O": 0.96, "Si": 0.0, "Hf": 0.04, "La": 0.0, "V": 0.0}, "lowest_empty_state_shares": {"O": 0.25, "Si": 0.0, "Hf": 0.02, "La": 0.02, "V": 0.71}, "threshold_shift_V": 0.49, "largest_force_left_eV_per_angstrom": 0.106, "dopants": {"La": {"effective_coordination_number": 5.4, "oxygen_bond_angstrom": 2.461, "share_of_its_oxygens_on_Si": 0.18, "share_of_its_oxygens_on_Hf": 0.55}, "V": {"effective_coordination_number": 3.73, "oxygen_bond_angstrom": 1.711, "share_of_its_oxygens_on_Si": 0.22, "share_of_its_oxygens_on_Hf": 0.48}}, "Si_O_Si_bridges": 44, "oxygens_on_one_Si": 8, "O_O_bonds": 0}, "structure_from_the_learned_potentials": {"cell_angstrom": [10.5, 10.5, 30.0], "elements": "O Si Si O O Si Si O O Si O O O O O O Si Si O O O O O Si O O O O O Si O O Si Si Si O O O O O Si O Si O O Si O Si O O O O O O Si Si Si O Si O Si O O O O O Si Si Si O O O O O Hf O O O O O Hf O Hf O Hf O O O O Hf O O O O O Hf O Hf Hf O Hf O O Hf Hf O O O O Hf O O Hf O O Hf Hf O Hf Hf O Hf Hf O O O Hf O O O O Hf O Hf O O Hf Hf O O O O O O O La V O O O La O V O O O O V O V O O V O O O V O O O", "tags": "10001001011011011111001100001111101001110010110010011001110010110010011122221221212122121122222112222121121211221221121211111121211221122211111111111111111111111111111111", "positions_angstrom": [[0.204, 3.212, 10.444], [0.858, 0.258, 6.643], [0.683, 7.931, 6.295], [0.767, 7.976, 7.925], [0.78, 6.876, 18.838], [5.648, 7.048, 6.55], [1.409, 3.101, 6.708], [3.779, 5.721, 12.29], [6.904, 7.275, 5.498], [1.256, 1.22, 14.895], [9.927, 9.022, 12.616], [8.52, 2.298, 8.171], [1.669, 1.922, 13.468], [1.841, 9.973, 12.587], [2.857, 6.079, 8.015], [6.631, 1.056, 12.615], [2.352, 5.275, 11.6], [2.342, 0.995, 12.283], [10.262, 9.485, 10.061], [2.362, 8.636, 9.544], [10.346, 3.455, 6.45], [1.143, 9.414, 5.761], [0.801, 2.212, 16.038], [9.569, 10.042, 11.425], [4.306, 6.373, 5.894], [8.108, 4.556, 6.949], [7.948, 8.412, 7.582], [8.141, 2.042, 5.698], [8.019, 10.054, 11.094], [7.501, 2.518, 9.485], [8.279, 2.717, 10.869], [2.021, 6.359, 10.467], [5.614, 8.281, 10.636], [8.178, 8.204, 5.961], [6.575, 0.258, 11.185], [1.36, 10.481, 8.166], [1.685, 6.778, 5.767], [2.101, 1.439, 10.714], [6.269, 9.275, 9.517], [2.877, 5.099, 17.482], [8.206, 0.493, 6.251], [6.148, 6.028, 7.698], [9.704, 2.63, 11.579], [6.993, 0.261, 7.346], [1.108, 5.276, 12.633], [0.682, 9.349, 13.61], [1.627, 2.932, 8.295], [8.802, 3.104, 6.774], [10.032, 1.055, 11.818], [5.395, 8.51, 7.279], [6.852, 3.969, 9.2], [6.442, 1.335, 9.924], [4.472, 7.344, 9.972], [9.749, 0.4, 6.765], [2.838, 5.842, 6.421], [1.696, 2.849, 9.957], [7.712, 6.034, 11.098], [6.814, 7.394, 11.232], [6.639, 9.308, 8.014], [1.596, 1.596, 6.075], [10.018, 5.176, 13.084], [2.412, 4.269, 6.135], [5.402, 9.597, 11.601], [3.919, 1.148, 12.611], [9.667, 7.594, 5.772], [8.064, 9.692, 5.256], [2.932, 7.116, 9.384], [0.899, 9.18, 9.016], [7.376, 5.182, 8.266], [8.13, 5.979, 9.496], [9.692, 3.565, 12.893], [2.655, 3.918, 10.731], [4.576, 6.528, 22.932], [4.245, 8.278, 24.743], [3.097, 10.028, 24.317], [7.054, 4.778, 24.697], [0.765, 4.725, 21.123], [9.498, 8.281, 24.74], [7.097, 10.031, 22.738], [0.083, 4.562, 17.34], [0.433, 1.278, 23.211], [4.979, 9.832, 14.744], [5.69, 4.777, 23.219], [5.804, 3.064, 19.097], [3.1, 3.028, 24.315], [1.802, 4.783, 24.693], [2.893, 5.784, 15.024], [7.103, 6.522, 22.736], [3.241, 3.179, 15.863], [7.294, 10.032, 20.649], [4.573, 3.028, 22.924], [4.571, 10.031, 22.933], [9.824, 6.532, 22.928], [1.801, 1.278, 24.683], [9.498, 4.783, 24.744], [2.056, 9.919, 20.586], [3.191, 1.371, 20.833], [8.353, 6.528, 24.32], [5.688, 1.28, 23.222], [9.496, 1.274, 24.739], [8.351, 3.029, 24.326], [6.065, 10.082, 19.005], [1.848, 3.032, 22.731], [2.03, 3.057, 20.617], [4.535, 4.689, 18.717], [7.103, 3.029, 22.739], [3.18, 4.866, 20.272], [9.824, 3.032, 22.935], [0.622, 9.939, 19.155], [9.981, 1.099, 19.396], [9.817, 10.028, 22.922], [7.056, 8.278, 24.689], [1.761, 3.348, 17.348], [1.848, 10.025, 22.73], [1.852, 6.528, 22.731], [7.147, 3.006, 20.625], [7.009, 6.683, 20.574], [4.242, 1.283, 24.743], [4.705, 8.455, 18.914], [3.1, 6.527, 24.318], [6.268, 4.802, 21.1], [4.603, 1.28, 19.321], [1.799, 6.444, 20.531], [8.622, 9.932, 18.94], [5.376, 6.486, 19.217], [0.667, 1.231, 21.101], [0.438, 4.782, 23.216], [3.493, 10.098, 19.203], [1.804, 8.28, 24.688], [8.411, 8.348, 20.94], [0.647, 8.216, 21.084], [8.351, 10.028, 24.319], [7.054, 1.282, 24.698], [9.754, 8.095, 19.362], [5.857, 8.382, 20.967], [4.244, 4.774, 24.738], [0.437, 8.282, 23.212], [5.686, 8.279, 23.219], [9.015, 8.168, 17.075], [5.902, 1.264, 21.037], [7.889, 4.394, 17.048], [8.672, 3.894, 19.668], [8.354, 6.622, 19.153], [3.706, 8.646, 17.047], [9.075, 2.091, 17.799], [7.313, 6.363, 16.062], [7.684, 9.321, 17.418], [3.142, 7.965, 20.251], [1.149, 8.129, 14.5], [5.4, 1.916, 14.771], [0.93, 6.702, 16.148], [9.061, 5.96, 11.976], [5.257, 0.794, 13.695], [6.351, 8.157, 17.307], [3.299, 2.819, 18.711], [0.807, 2.653, 19.034], [6.03, 6.668, 13.918], [3.943, 4.684, 15.655], [7.577, 10.368, 16.25], [3.958, 10.104, 16.154], [4.592, 0.741, 17.178], [6.622, 4.978, 11.806], [5.388, 5.457, 12.993], [9.749, 5.733, 14.575], [5.057, 4.305, 14.178], [0.167, 0.075, 14.571], [9.107, 3.778, 17.973], [5.282, 5.158, 16.767], [2.532, 0.317, 15.481], [8.426, 1.3, 20.671]]}, "structure_after_r2SCAN": {"cell_angstrom": [10.5, 10.5, 30.0], "elements": "O Si Si O O Si Si O O Si O O O O O O Si Si O O O O O Si O O O O O Si O O Si Si Si O O O O O Si O Si O O Si O Si O O O O O O Si Si Si O Si O Si O O O O O Si Si Si O O O O O Hf O O O O O Hf O Hf O Hf O O O O Hf O O O O O Hf O Hf Hf O Hf O O Hf Hf O O O O Hf O O Hf O O Hf Hf O Hf Hf O Hf Hf O O O Hf O O O O Hf O Hf O O Hf Hf O O O O O O O La V O O O La O V O O O O V O V O O V O O O V O O O", "tags": "10001001011011011111001100001111101001110010110010011001110010110010011122221221212122121122222112222121121211221221121211111121211221122211111111111111111111111111111111", "positions_angstrom": [[0.223, 3.139, 10.452], [0.858, 0.258, 6.643], [0.683, 7.931, 6.295], [0.767, 7.976, 7.925], [0.94, 6.658, 18.512], [5.648, 7.048, 6.55], [1.409, 3.101, 6.708], [3.844, 5.677, 12.191], [6.904, 7.275, 5.498], [1.319, 0.929, 14.783], [9.971, 8.876, 12.467], [8.52, 2.298, 8.171], [1.636, 1.733, 13.391], [1.898, 9.844, 12.409], [2.857, 6.079, 8.015], [6.659, 1.049, 12.539], [2.402, 5.222, 11.562], [2.377, 0.888, 12.191], [10.21, 9.515, 9.98], [2.339, 8.618, 9.573], [10.346, 3.455, 6.45], [1.143, 9.414, 5.761], [0.92, 1.806, 16.029], [9.554, 9.987, 11.385], [4.306, 6.373, 5.894], [8.108, 4.556, 6.949], [7.948, 8.412, 7.582], [8.141, 2.042, 5.698], [8.002, 9.98, 11.095], [7.5, 2.515, 9.476], [8.291, 2.685, 10.852], [2.018, 6.313, 10.45], [5.614, 8.254, 10.626], [8.178, 8.204, 5.961], [6.575, 0.216, 11.124], [1.36, 10.481, 8.166], [1.685, 6.778, 5.767], [2.121, 1.371, 10.643], [6.271, 9.273, 9.519], [3.064, 4.898, 17.231], [8.206, 0.493, 6.251], [6.148, 6.028, 7.698], [9.706, 2.563, 11.569], [6.993, 0.261, 7.346], [1.166, 5.188, 12.614], [0.776, 9.132, 13.413], [1.627, 2.932, 8.295], [8.802, 3.104, 6.774], [10.003, 0.986, 11.824], [5.395, 8.51, 7.279], [6.852, 3.969, 9.2], [6.45, 1.317, 9.886], [4.468, 7.343, 9.947], [9.749, 0.4, 6.765], [2.838, 5.842, 6.421], [1.71, 2.8, 9.938], [7.764, 6.023, 11.05], [6.818, 7.355, 11.201], [6.639, 9.308, 8.014], [1.596, 1.596, 6.075], [10.065, 5.119, 13.011], [2.412, 4.269, 6.135], [5.4, 9.569, 11.588], [3.939, 1.107, 12.541], [9.667, 7.594, 5.772], [8.064, 9.692, 5.256], [2.922, 7.101, 9.384], [0.899, 9.18, 9.016], [7.376, 5.182, 8.266], [8.175, 5.982, 9.454], [9.698, 3.52, 12.869], [2.68, 3.86, 10.702], [4.735, 6.268, 22.615], [4.405, 8.017, 24.426], [3.256, 9.768, 24.0], [7.213, 4.518, 24.38], [0.916, 4.482, 20.814], [9.658, 8.021, 24.423], [7.256, 9.771, 22.42], [0.26, 4.33, 17.034], [0.592, 1.018, 22.894], [5.137, 9.68, 14.536], [5.849, 4.517, 22.902], [5.986, 2.79, 18.799], [3.259, 2.768, 23.998], [1.961, 4.523, 24.376], [3.245, 5.861, 14.862], [7.262, 6.262, 22.418], [3.149, 3.148, 15.423], [7.474, 9.794, 20.338], [4.732, 2.768, 22.607], [4.731, 9.771, 22.616], [9.983, 6.272, 22.61], [1.96, 1.018, 24.366], [9.657, 4.523, 24.426], [2.202, 9.66, 20.278], [3.351, 1.147, 20.531], [8.512, 6.268, 24.003], [5.847, 1.02, 22.905], [9.655, 1.014, 24.422], [8.51, 2.769, 24.008], [6.293, 9.83, 18.657], [2.007, 2.772, 22.414], [2.198, 2.838, 20.323], [4.742, 4.426, 18.459], [7.262, 2.769, 22.422], [3.332, 4.617, 19.982], [9.983, 2.772, 22.618], [0.827, 9.704, 18.804], [10.172, 0.852, 19.087], [9.976, 9.768, 22.605], [7.216, 8.018, 24.372], [1.928, 3.135, 17.088], [2.007, 9.765, 22.413], [2.011, 6.268, 22.414], [7.326, 2.746, 20.318], [7.175, 6.416, 20.254], [4.401, 1.023, 24.426], [4.89, 8.19, 18.639], [3.259, 6.267, 24.001], [6.397, 4.539, 20.771], [4.753, 1.044, 19.036], [1.949, 6.201, 20.222], [8.806, 9.716, 18.66], [5.554, 6.23, 18.918], [0.832, 0.935, 20.789], [0.598, 4.522, 22.899], [3.716, 9.82, 18.992], [1.964, 8.02, 24.37], [8.568, 8.077, 20.61], [0.803, 7.973, 20.764], [8.51, 9.767, 24.002], [7.213, 1.022, 24.381], [9.877, 7.848, 19.013], [6.025, 8.134, 20.636], [4.403, 4.514, 24.421], [0.596, 8.022, 22.895], [5.845, 8.019, 22.902], [9.173, 7.994, 16.846], [6.074, 0.989, 20.726], [8.06, 4.128, 16.786], [8.826, 3.703, 19.408], [8.493, 6.357, 18.799], [3.825, 8.37, 16.798], [9.186, 1.863, 17.556], [7.608, 6.161, 15.846], [7.785, 9.142, 17.164], [3.307, 7.673, 19.94], [1.3, 7.873, 14.202], [5.46, 1.794, 14.746], [1.185, 6.531, 15.957], [9.123, 5.933, 11.915], [5.3, 0.739, 13.602], [6.501, 7.938, 17.018], [3.465, 2.583, 18.408], [0.938, 2.461, 18.782], [6.146, 6.511, 13.857], [4.074, 4.57, 15.445], [7.707, 10.155, 15.965], [4.07, 9.834, 15.913], [4.677, 0.482, 16.938], [6.705, 4.919, 11.693], [5.463, 5.368, 12.872], [9.773, 5.675, 14.5], [5.164, 4.114, 13.933], [0.244, -0.223, 14.46], [9.284, 3.544, 17.716], [5.466, 4.832, 16.53], [2.646, 0.035, 15.231], [8.604, 1.066, 20.364]]}, "run_times": ["melt and quench of 2 cells with the learned potential PET-MAD, 64 runs (170 atoms): 3,049 to 9,246 s each on 4 vCPUs (AMD EPYC).", "r²SCAN relaxation, 128 runs (170 atoms): 120 to 1,245 s each on 16 vCPUs (AMD EPYC, Intel Xeon).", "HSE06 single point, 4 runs (170 atoms): 857 to 1,393 s each on 16 vCPUs (AMD EPYC, Intel Xeon)."]}